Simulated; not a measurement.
{"formula": "YGe", "space_group": "Cmcm", "property": "pair of antisites", "of": {"defect": "Ge and Y on each other's sites", "charge": 0}, "method": {"name": "r²SCAN supercell, relaxed in a fixed cell", "program": "dft", "known_error": "It wasn't checked against measurement; in our tests larger cells changed it by up to 0.52 eV, and may change it by more where the two atoms aren't neighbours or leave their sites."}, "notes": ["Two nearby atoms of unlike elements, from among Ge and Y, were exchanged in a supercell of 48 atoms that repeats every 10.7 Å, and all atoms were relaxed in the fixed cell."], "values": {"energy_to_exchange_two_nearby_atoms_eV": 4.66}, "structure": {"cell": {"a": 4.286, "b": 10.728, "c": 3.955}, "sites": [["Y", "4c", 0, 0.1384, 0.25], ["Ge", "4c", 0, 0.4152, 0.25]], "relaxed_in": "r²SCAN", "starting_structure": "a calculated one from the Materials Project"}, "ground_state": {"method": "r²SCAN", "program": "dft", "energy_above_hull_meV_per_atom": 0, "magnetic_order": "none"}, "notes_on_the_results": {"notes": ["The cheapest pair that stays exchanged is Ge–Y (2.97 Å), whose exchange takes 4.66 eV.", "The mean distance to the atoms that were nearest to each site goes from 2.89 to 3.23 Å with Y on Ge's site (4 Y and 3 Ge, which end at 2.74 to 4.01 Å) and from 3.04 to 3.20 Å with Ge on Y's site (1 Y and 6 Ge, which end at 2.55 to 4.29 Å). The distances that shorten by 0.4 Å or more, to under 3.6 Å, are 1 Ge–Y from 3.77 to 2.85 Å, 1 Ge–Y from 3.77 to 3.26 Å, 2 Ge–Y from 3.96 to 3.29 Å, 1 Ge–Ge from 2.97 to 2.55 Å and 1 Ge–Y from 4.29 to 3.30 Å. In all, 1 Ge and 1 Y move by 1.1 to 1.2 Å.", "A learned potential (PET-OMat) gave DFT its first guesses, and found no other low minimum by pushing the atoms around this pair, leaving aside any in which it goes back. Also relaxed: another Ge–Y (2.97 Å) from a pushed guess, 0.76 eV higher; another Ge–Y (2.97 Å) from its first guess, 1.02 eV higher. Part of that comparison is only on the relaxation's coarser k-points. Ge–Y (3.21 Å) doesn't count, since in that potential one of the two atoms goes back to its own site."]}, "run_times": {"this_property": ["The learned potential PET-OMat, relaxations of a supercell with an antisite pair, 2 runs (48 atoms): 32 s (1 defect position) and 33 s (2 defect positions) on 16 vCPUs (AMD EPYC).", "r²SCAN relaxation in a fixed cell, 5 runs (48 atoms, 16 k-points): from 4.1 min (4 steps) to 35 min (7 steps) on 16 vCPUs, summing to 59 min.", "r²SCAN single point, 2 runs (4 atoms): 2 s (192 k-points) and 7 s (1,728 k-points) on 4 vCPUs (AMD EPYC).", "r²SCAN single point, 2 runs (48 atoms, 144 k-points): 4.5 to 19 min each on 16 vCPUs.", "Together these used 22 vCPU-hours.", "Its runs, timed or not, include those on the perfect crystal."]}}